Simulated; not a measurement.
{"material": "amorphous Ti₀.₉Ta₀.₁O₂.₀₅ on GaN", "family": "amorphous insulators on GaN and silicon carbide", "design": {"channel": "GaN", "host": "Ti", "guest": "Ta", "share": 0.1, "nitrogen": 0}, "what": "one periodic stack of amorphous Ti₀.₉Ta₀.₁O₂.₀₅ and GaN(0001), with two interfaces", "formula": "Ga120Ta4Ti32H18N120O83", "method": "Quenched from the melt with the learned potential PET-MAD, and partly relaxed in r²SCAN with the channel's inner planes held. The barriers use this stack's line-up, HSE06 edges for the channel, and dielectric-dependent PBE0 edges for the vibrating glass. The channel is two mirrored halves, whose backs are capped with hydrogen and face each other across a gap.", "check_against_measurements": {"summary": "Barriers for holes were compared with 18 photoemission values from three groups, mostly of simple oxides on GaN. A change of insulator within one group's values was 0.63 eV off, against 1.03 eV for predicting no change, but among the metal oxides alone it was hardly better than predicting no change. Barriers for electrons failed the same check (1.6 eV off, no better than no change), and oxynitrides, the interface's own dipole and the other properties are unchecked.", "properties": {"barrier for holes": {"bar": "missed, with an error in a change of 0.63 eV, where 0.5 was allowed and predicting no change gives 1.03", "least_change_taken_as_resolved": "0.65 eV"}}, "failed": {"barrier for electrons": "an error in a change of 1.63 eV, against a bar of 0.50 and 1.60 for predicting no change"}}, "known_limit": "Against 12 measured cases on GaN and SiC, ten of this method's conduction edges were within about 0.8 eV, as often high as low. MgO's was about 3 eV too low, and that of an oxide of Al and Ti 1.5 eV too high. So a change in the barrier for electrons between insulators was no better than predicting none.", "caveats": ["By our own rule, a cell is partly crystallised if its cations' strongest Bragg peak is over half a perfect crystal's. Glassy ones have 0.15 to 0.4 of it, and some lie between.", "The hybrid's gaps of these glasses can miss those of real films by about 2 eV either way. Silica's is 9.9 eV against a measured 8.9 (Afanas'ev and Stesmans, 2000), and MgO's barriers on GaN are 2.3 eV for holes and 0.1 for electrons, against a measured 1.2 and 2.8 (Supardan and colleagues, 2019)."], "against_photoemission": "This very pair wasn't compared. In the check's TiO₂ on GaN, the insulator's conduction edge over the channel's valence edge is 0.53 eV above one group's measured value, and the barrier for holes is 0.34 eV above one group's measured value. This design may miss by another amount.", "quench_ps": 13.8, "partly_crystallised": false, "strongest_bragg_peak_of_the_cations": 0.248, "barriers_ev": {"electrons": 0.725, "holes": 0.775}, "r2scan_gap_at_one_k_point_ev": 2.043, "largest_force_left_ev_angstrom": 0.486, "structure_from_learned_potential": {"lattice_angstrom": [[9.567, 5.524, 0.0], [-9.567, 5.524, 0.0], [0.0, 0.0, 46.144]], "sites_fractional": [["Ga", 0.0015, 0.5043, 0.6081], ["Ga", 0.1675, 0.8393, 0.6087], ["Ga", 0.0033, 0.0067, 0.6087], ["Ga", 0.1673, 0.3371, 0.6073], ["Ga", 0.3346, 0.6769, 0.6092], ["Ga", 0.3344, 0.169, 0.6057], ["Ga", 0.5018, 0.5029, 0.609], ["Ga", 0.6727, 0.8377, 0.607], ["Ga", 0.5092, 0.0054, 0.6128], ["Ga", 0.6676, 0.3358, 0.606], ["Ga", 0.8354, 0.6717, 0.6081], ["Ga", 0.8363, 0.1711, 0.6059], ["N", 0.1657, 0.6715, 0.5944], ["N", 0.3401, 0.0016, 0.5956], ["N", 0.1687, 0.1717, 0.5934], ["N", 0.3356, 0.508, 0.5959], ["N", 0.5053, 0.8396, 0.5952], ["N", 0.4999, 0.3368, 0.5928], ["N", 0.6674, 0.6674, 0.5942], ["N", 0.8385, 0.0057, 0.5933], ["N", 0.6665, 0.1672, 0.594], ["N", 0.8354, 0.5042, 0.5943], ["N", 0.0022, 0.8394, 0.594], ["N", 0.002, 0.3394, 0.593], ["Ga", 0.1664, 0.6672, 0.5521], ["Ga", 0.335, 0.9995, 0.5526], ["Ga", 0.1663, 0.167, 0.5515], ["Ga", 0.3341, 0.5016, 0.5526], ["Ga", 0.5007, 0.8349, 0.5527], ["Ga", 0.4998, 0.3341, 0.5513], ["Ga", 0.6666, 0.6663, 0.552], ["Ga", 0.8345, 0.0007, 0.5515], ["Ga", 0.6654, 0.1654, 0.5519], ["Ga", 0.8341, 0.5008, 0.5519], ["Ga", 0.0006, 0.8343, 0.552], ["Ga", 0.0002, 0.3344, 0.5514], ["N", 0.0, 0.5, 0.5379], ["N", 0.1667, 0.8333, 0.5379], ["N", 0.0, 0.0, 0.5379], ["N", 0.1667, 0.3333, 0.5379], ["N", 0.3333, 0.6667, 0.5379], ["N", 0.3333, 0.1667, 0.5379], ["N", 0.5, 0.5, 0.5379], ["N", 0.6667, 0.8333, 0.5379], ["N", 0.5, 0.0, 0.5379], ["N", 0.6667, 0.3333, 0.5379], ["N", 0.8333, 0.6667, 0.5379], ["N", 0.8333, 0.1667, 0.5379], ["Ga", 0.0, 0.5, 0.4955], ["Ga", 0.1667, 0.8333, 0.4955], ["Ga", 0.0, 0.0, 0.4955], ["Ga", 0.1667, 0.3333, 0.4955], ["Ga", 0.3333, 0.6667, 0.4955], ["Ga", 0.3333, 0.1667, 0.4955], ["Ga", 0.5, 0.5, 0.4955], ["Ga", 0.6667, 0.8333, 0.4955], ["Ga", 0.5, 0.0, 0.4955], ["Ga", 0.6667, 0.3333, 0.4955], ["Ga", 0.8333, 0.6667, 0.4955], ["Ga", 0.8333, 0.1667, 0.4955], ["N", 0.1667, 0.6667, 0.4816], ["N", 0.3333, 1.0, 0.4816], ["N", 0.1667, 0.1667, 0.4816], ["N", 0.3333, 0.5, 0.4816], ["N", 0.5, 0.8333, 0.4816], ["N", 0.5, 0.3333, 0.4816], ["N", 0.6667, 0.6667, 0.4816], ["N", 0.8333, 1.0, 0.4816], ["N", 0.6667, 0.1667, 0.4816], ["N", 0.8333, 0.5, 0.4816], ["N", 0.0, 0.8333, 0.4816], ["N", 1.0, 0.3333, 0.4816], ["Ga", 0.1667, 0.6667, 0.4392], ["Ga", 0.3333, 1.0, 0.4392], ["Ga", 0.1667, 0.1667, 0.4392], ["Ga", 0.3333, 0.5, 0.4392], ["Ga", 0.5, 0.8333, 0.4392], ["Ga", 0.5, 0.3333, 0.4392], ["Ga", 0.6667, 0.6667, 0.4392], ["Ga", 0.8333, 1.0, 0.4392], ["Ga", 0.6667, 0.1667, 0.4392], ["Ga", 0.8333, 0.5, 0.4392], ["Ga", 0.0, 0.8333, 0.4392], ["Ga", 1.0, 0.3333, 0.4392], ["N", 0.0, 0.5, 0.4253], ["N", 0.1667, 0.8333, 0.4253], ["N", 0.0, 0.0, 0.4253], ["N", 0.1667, 0.3333, 0.4253], ["N", 0.3333, 0.6667, 0.4253], ["N", 0.3333, 0.1667, 0.4253], ["N", 0.5, 0.5, 0.4253], ["N", 0.6667, 0.8333, 0.4253], ["N", 0.5, 0.0, 0.4253], ["N", 0.6667, 0.3333, 0.4253], ["N", 0.8333, 0.6667, 0.4253], ["N", 0.8333, 0.1667, 0.4253], ["Ga", 0.0, 0.5, 0.3829], ["Ga", 0.1667, 0.8333, 0.3829], ["Ga", 0.0, 0.0, 0.3829], ["Ga", 0.1667, 0.3333, 0.3829], ["Ga", 0.3333, 0.6667, 0.3829], ["Ga", 0.3333, 0.1667, 0.3829], ["Ga", 0.5, 0.5, 0.3829], ["Ga", 0.6667, 0.8333, 0.3829], ["Ga", 0.5, 0.0, 0.3829], ["Ga", 0.6667, 0.3333, 0.3829], ["Ga", 0.8333, 0.6667, 0.3829], ["Ga", 0.8333, 0.1667, 0.3829], ["N", 0.1667, 0.6667, 0.369], ["N", 0.3333, 1.0, 0.369], ["N", 0.1667, 0.1667, 0.369], ["N", 0.3333, 0.5, 0.369], ["N", 0.5, 0.8333, 0.369], ["N", 0.5, 0.3333, 0.369], ["N", 0.6667, 0.6667, 0.369], ["N", 0.8333, 1.0, 0.369], ["N", 0.6667, 0.1667, 0.369], ["N", 0.8333, 0.5, 0.369], ["N", 0.0, 0.8333, 0.369], ["N", 1.0, 0.3333, 0.369], ["H", 0.3333, 1.0, 0.3469], ["H", 0.1667, 0.1667, 0.3469], ["H", 0.3333, 0.5, 0.3469], ["H", 0.5, 0.8333, 0.3469], ["H", 0.6667, 0.6667, 0.3469], ["H", 0.6667, 0.1667, 0.3469], ["H", 0.8333, 0.5, 0.3469], ["H", 0.0, 0.8333, 0.3469], ["H", 1.0, 0.3333, 0.3469], ["Ga", 0.9945, 0.5019, 0.0021], ["Ga", 0.1634, 0.8352, 0.0008], ["Ga", 0.9947, 0.0064, 0.9999], ["Ga", 0.1621, 0.3367, 0.0013], ["Ga", 0.3273, 0.6691, 0.0028], ["Ga", 0.3272, 0.167, 0.0012], ["Ga", 0.4963, 0.505, 0.9965], ["Ga", 0.6646, 0.8352, 0.0009], ["Ga", 0.4934, 0.003, 0.9996], ["Ga", 0.6649, 0.3339, 0.9995], ["Ga", 0.8293, 0.6641, 0.0007], ["Ga", 0.825, 0.1643, 0.0006], ["N", 0.1595, 0.6691, 0.0158], ["N", 0.3292, 0.0022, 0.0149], ["N", 0.1631, 0.1704, 0.0147], ["N", 0.3324, 0.5022, 0.0139], ["N", 0.4972, 0.8373, 0.0131], ["N", 0.4974, 0.3373, 0.0114], ["N", 0.6619, 0.6657, 0.0137], ["N", 0.8284, 0.0009, 0.0151], ["N", 0.6599, 0.1671, 0.0143], ["N", 0.8275, 0.4989, 0.015], ["N", 0.9948, 0.8366, 0.0125], ["N", 0.9929, 0.3319, 0.014], ["Ga", 0.1655, 0.6672, 0.0572], ["Ga", 0.3332, 0.0003, 0.0566], ["Ga", 0.1661, 0.1669, 0.0566], ["Ga", 0.3343, 0.4999, 0.0562], ["Ga", 0.5004, 0.8347, 0.0561], ["Ga", 0.5002, 0.3347, 0.0552], ["Ga", 0.6656, 0.6659, 0.0559], ["Ga", 0.8331, 0.0002, 0.0567], ["Ga", 0.6658, 0.1668, 0.0563], ["Ga", 0.8324, 0.4996, 0.0568], ["Ga", 0.9993, 0.8339, 0.0557], ["Ga", 0.9989, 0.3327, 0.0564], ["N", 0.0, 0.5, 0.0702], ["N", 0.1667, 0.8333, 0.0702], ["N", 0.0, 0.0, 0.0702], ["N", 0.1667, 0.3333, 0.0702], ["N", 0.3333, 0.6667, 0.0702], ["N", 0.3333, 0.1667, 0.0702], ["N", 0.5, 0.5, 0.0702], ["N", 0.6667, 0.8333, 0.0702], ["N", 0.5, 0.0, 0.0702], ["N", 0.6667, 0.3333, 0.0702], ["N", 0.8333, 0.6667, 0.0702], ["N", 0.8333, 0.1667, 0.0702], ["Ga", 0.0, 0.5, 0.1126], ["Ga", 0.1667, 0.8333, 0.1126], ["Ga", 0.0, 0.0, 0.1126], ["Ga", 0.1667, 0.3333, 0.1126], ["Ga", 0.3333, 0.6667, 0.1126], ["Ga", 0.3333, 0.1667, 0.1126], ["Ga", 0.5, 0.5, 0.1126], ["Ga", 0.6667, 0.8333, 0.1126], ["Ga", 0.5, 0.0, 0.1126], ["Ga", 0.6667, 0.3333, 0.1126], ["Ga", 0.8333, 0.6667, 0.1126], ["Ga", 0.8333, 0.1667, 0.1126], ["N", 0.1667, 0.6667, 0.1264], ["N", 0.3333, 1.0, 0.1264], ["N", 0.1667, 0.1667, 0.1264], ["N", 0.3333, 0.5, 0.1264], ["N", 0.5, 0.8333, 0.1264], ["N", 0.5, 0.3333, 0.1264], ["N", 0.6667, 0.6667, 0.1264], ["N", 0.8333, 1.0, 0.1264], ["N", 0.6667, 0.1667, 0.1264], ["N", 0.8333, 0.5, 0.1264], ["N", 0.0, 0.8333, 0.1264], ["N", 1.0, 0.3333, 0.1264], ["Ga", 0.1667, 0.6667, 0.1689], ["Ga", 0.3333, 1.0, 0.1689], ["Ga", 0.1667, 0.1667, 0.1689], ["Ga", 0.3333, 0.5, 0.1689], ["Ga", 0.5, 0.8333, 0.1689], ["Ga", 0.5, 0.3333, 0.1689], ["Ga", 0.6667, 0.6667, 0.1689], ["Ga", 0.8333, 1.0, 0.1689], ["Ga", 0.6667, 0.1667, 0.1689], ["Ga", 0.8333, 0.5, 0.1689], ["Ga", 0.0, 0.8333, 0.1689], ["Ga", 1.0, 0.3333, 0.1689], ["N", 0.0, 0.5, 0.1827], ["N", 0.1667, 0.8333, 0.1827], ["N", 0.0, 0.0, 0.1827], ["N", 0.1667, 0.3333, 0.1827], ["N", 0.3333, 0.6667, 0.1827], ["N", 0.3333, 0.1667, 0.1827], ["N", 0.5, 0.5, 0.1827], ["N", 0.6667, 0.8333, 0.1827], ["N", 0.5, 0.0, 0.1827], ["N", 0.6667, 0.3333, 0.1827], ["N", 0.8333, 0.6667, 0.1827], ["N", 0.8333, 0.1667, 0.1827], ["Ga", 0.0, 0.5, 0.2251], ["Ga", 0.1667, 0.8333, 0.2251], ["Ga", 0.0, 0.0, 0.2251], ["Ga", 0.1667, 0.3333, 0.2251], ["Ga", 0.3333, 0.6667, 0.2251], ["Ga", 0.3333, 0.1667, 0.2251], ["Ga", 0.5, 0.5, 0.2251], ["Ga", 0.6667, 0.8333, 0.2251], ["Ga", 0.5, 0.0, 0.2251], ["Ga", 0.6667, 0.3333, 0.2251], ["Ga", 0.8333, 0.6667, 0.2251], ["Ga", 0.8333, 0.1667, 0.2251], ["N", 0.1667, 0.6667, 0.239], ["N", 0.3333, 1.0, 0.239], ["N", 0.1667, 0.1667, 0.239], ["N", 0.3333, 0.5, 0.239], ["N", 0.5, 0.8333, 0.239], ["N", 0.5, 0.3333, 0.239], ["N", 0.6667, 0.6667, 0.239], ["N", 0.8333, 1.0, 0.239], ["N", 0.6667, 0.1667, 0.239], ["N", 0.8333, 0.5, 0.239], ["N", 0.0, 0.8333, 0.239], ["N", 1.0, 0.3333, 0.239], ["H", 0.3333, 1.0, 0.2611], ["H", 0.1667, 0.1667, 0.2611], ["H", 0.3333, 0.5, 0.2611], ["H", 0.5, 0.8333, 0.2611], ["H", 0.6667, 0.6667, 0.2611], ["H", 0.6667, 0.1667, 0.2611], ["H", 0.8333, 0.5, 0.2611], ["H", 0.0, 0.8333, 0.2611], ["H", 1.0, 0.3333, 0.2611], ["Ti", 0.4159, 0.5045, 0.9145], ["O", 0.8515, 0.886, 0.8192], ["O", 0.691, 0.4447, 0.7471], ["O", 0.3707, 0.3115, 0.7439], ["O", 0.8297, 0.0428, 0.6884], ["O", 0.8392, 0.1908, 0.6456], ["Ti", 0.5018, 0.3257, 0.6625], ["Ti", 0.3441, 0.3393, 0.7837], ["Ti", 0.5127, 0.7176, 0.7146], ["O", 0.3142, 0.1778, 0.8006], ["O", 0.3066, 0.2016, 0.8631], ["O", 0.7156, 0.3263, 0.803], ["O", 0.8825, 0.5723, 0.7001], ["O", 0.1759, 0.5871, 0.7474], ["O", 0.6178, 0.0368, 0.7841], ["O", 0.4737, 0.0285, 0.9596], ["Ti", 0.7628, 0.1903, 0.8019], ["O", 0.2947, 0.4109, 0.8178], ["O", 0.5295, 0.0092, 0.6544], ["O", 0.2961, 0.3169, 0.917], ["O", 0.6405, 0.3209, 0.645], ["O", 0.9193, 0.4341, 0.7408], ["O", 0.5025, 0.477, 0.6485], ["O", 0.1858, 0.865, 0.9614], ["O", 0.2881, 0.8788, 0.906], ["O", 0.898, 0.988, 0.8768], ["O", 0.5901, 0.339, 0.864], ["O", 0.6105, 0.637, 0.906], ["Ti", 0.8239, 0.0201, 0.9349], ["O", 0.2341, 0.2067, 0.6966], ["O", 0.0735, 0.9161, 0.8574], ["Ti", 0.909, 0.7574, 0.824], ["O", 0.909, 0.4053, 0.8576], ["Ti", 0.7586, 0.4049, 0.7148], ["O", 0.5381, 0.7976, 0.75], ["Ti", 0.9898, 0.9019, 0.8959], ["Ti", 0.8296, 0.4569, 0.9353], ["O", 0.0893, 0.3626, 0.7033], ["Ti", 0.1728, 0.8956, 0.7664], ["O", 0.4386, 0.4732, 0.8732], ["Ti", 0.1663, 0.1837, 0.94], ["O", 0.8059, 0.6242, 0.961], ["O", 0.9633, 0.186, 0.9155], ["Ta", 0.5138, 0.9603, 0.7508], ["O", 0.8301, 0.6351, 0.7961], ["Ta", 0.1813, 0.8135, 0.8709], ["O", 0.8637, 0.6909, 0.6474], ["O", 0.029, 0.4877, 0.912], ["O", 0.9929, 0.0672, 0.9622], ["Ta", 0.9938, 0.3414, 0.6674], ["O", 0.5251, 0.4507, 0.7924], ["O", 0.0233, 0.0211, 0.6485], ["Ti", 0.0559, 0.6187, 0.7278], ["Ta", 0.9551, 0.3288, 0.8898], ["Ti", 0.2457, 0.359, 0.7206], ["O", 0.5129, 0.5417, 0.9559], ["Ti", 0.691, 0.4603, 0.7852], ["O", 0.3138, 0.0179, 0.6925], ["Ti", 0.7014, 0.6893, 0.9416], ["O", 0.8097, 0.1341, 0.8364], ["O", 0.8519, 0.8582, 0.9239], ["O", 0.2903, 0.1534, 0.9613], ["O", 0.2817, 0.6589, 0.9647], ["O", 0.1036, 0.9067, 0.8034], ["Ti", 0.6333, 0.1341, 0.9339], ["Ti", 0.1787, 0.0526, 0.6726], ["Ti", 0.4481, 0.1704, 0.8727], ["O", 0.0305, 0.6853, 0.8386], ["O", 0.1473, 0.0306, 0.9166], ["Ti", 0.9079, 0.0414, 0.8403], ["O", 0.3277, 0.7325, 0.6466], ["O", 0.3329, 0.9941, 0.8512], ["O", 0.3275, 0.8749, 0.7652], ["O", 0.1212, 0.368, 0.8688], ["O", 0.0007, 0.8776, 0.691], ["Ti", 0.8264, 0.8881, 0.6752], ["O", 0.7729, 0.6529, 0.854], ["O", 0.0788, 0.4964, 0.8026], ["O", 0.7792, 0.2882, 0.9121], ["O", 0.4856, 0.1265, 0.7453], ["O", 0.1002, 0.1521, 0.8336], ["O", 0.1507, 0.717, 0.6938], ["O", 0.4805, 0.1425, 0.9106], ["O", 0.1644, 0.8593, 0.6493], ["Ti", 0.1648, 0.5165, 0.9441], ["O", 0.1882, 0.357, 0.7604], ["Ti", 0.2673, 0.3492, 0.853], ["O", 0.1307, 0.3303, 0.6463], ["Ti", 0.2037, 0.0596, 0.8292], ["O", 0.3866, 0.5274, 0.7126], ["O", 0.6705, 0.0119, 0.916], ["Ti", 0.3287, 0.8461, 0.6738], ["O", 0.0246, 0.7557, 0.8973], ["O", 0.7148, 0.8525, 0.6453], ["O", 0.7711, 0.1213, 0.962], ["O", 0.2983, 0.5654, 0.9148], ["O", 0.3306, 0.1727, 0.6462], ["Ti", 0.3748, 0.1596, 0.724], ["Ti", 0.0664, 0.542, 0.839], ["O", 0.682, 0.7653, 0.7004], ["Ti", 0.6978, 0.0959, 0.6804], ["O", 0.6905, 0.3254, 0.9593], ["Ti", 0.6486, 0.5244, 0.8766], ["O", 0.8041, 0.2867, 0.6912], ["O", 0.4223, 0.8119, 0.7023], ["O", 0.0066, 0.4993, 0.6492], ["O", 0.6922, 0.8342, 0.9614], ["O", 0.2173, 0.6671, 0.8622], ["O", 0.0354, 0.74, 0.7503], ["O", 0.7523, 0.5167, 0.9088], ["O", 0.1653, 0.3589, 0.9607], ["O", 0.625, 0.0469, 0.7161], ["Ti", 0.9986, 0.7303, 0.6735], ["O", 0.9887, 0.5011, 0.9621], ["Ti", 0.057, 0.4182, 0.7664], ["Ti", 0.3001, 0.9889, 0.9367], ["O", 0.2074, 0.0369, 0.7442], ["O", 0.9065, 0.2417, 0.7791], ["O", 0.5561, 0.3159, 0.7001]]}, "structure_after_r2scan": {"lattice_angstrom": [[9.567, 5.524, 0.0], [-9.567, 5.524, 0.0], [0.0, 0.0, 46.144]], "sites_fractional": [["Ga", 0.0033, 0.4997, 0.6084], ["Ga", 0.1696, 0.8356, 0.609], ["Ga", 0.0063, 0.0037, 0.6092], ["Ga", 0.1691, 0.3333, 0.6067], ["Ga", 0.3363, 0.6727, 0.6078], ["Ga", 0.3368, 0.1656, 0.6059], ["Ga", 0.5035, 0.4985, 0.6093], ["Ga", 0.6759, 0.8346, 0.6078], ["Ga", 0.5112, 0.0013, 0.6127], ["Ga", 0.669, 0.3326, 0.6061], ["Ga", 0.8388, 0.6685, 0.6087], ["Ga", 0.8377, 0.1676, 0.6064], ["N", 0.1662, 0.6679, 0.5943], ["N", 0.3419, 0.9981, 0.5957], ["N", 0.171, 0.1681, 0.5935], ["N", 0.3377, 0.5042, 0.5956], ["N", 0.509, 0.837, 0.5952], ["N", 0.5017, 0.3335, 0.5929], ["N", 0.67, 0.6642, 0.5948], ["N", 0.8411, 0.0029, 0.5938], ["N", 0.6686, 0.1643, 0.5943], ["N", 0.8374, 0.5008, 0.5946], ["N", 0.0044, 0.8366, 0.5944], ["N", 0.003, 0.3356, 0.5931], ["Ga", 0.1659, 0.6668, 0.552], ["Ga", 0.3351, 0.999, 0.5526], ["Ga", 0.1665, 0.1663, 0.5516], ["Ga", 0.3344, 0.5009, 0.5524], ["Ga", 0.5018, 0.835, 0.5526], ["Ga", 0.5, 0.3338, 0.5513], ["Ga", 0.6671, 0.666, 0.5523], ["Ga", 0.8349, 0.0004, 0.5518], ["Ga", 0.6658, 0.1651, 0.552], ["Ga", 0.8343, 0.5006, 0.5521], ["Ga", 0.0008, 0.8341, 0.5522], ["Ga", 0.0001, 0.3339, 0.5514], ["N", 0.0, 0.5, 0.5379], ["N", 0.1667, 0.8333, 0.5379], ["N", 0.0, 0.0, 0.5379], ["N", 0.1667, 0.3333, 0.5379], ["N", 0.3333, 0.6667, 0.5379], ["N", 0.3333, 0.1667, 0.5379], ["N", 0.5, 0.5, 0.5379], ["N", 0.6667, 0.8333, 0.5379], ["N", 0.5, 0.0, 0.5379], ["N", 0.6667, 0.3333, 0.5379], ["N", 0.8333, 0.6667, 0.5379], ["N", 0.8333, 0.1667, 0.5379], ["Ga", 0.0, 0.5, 0.4955], ["Ga", 0.1667, 0.8333, 0.4955], ["Ga", 0.0, 0.0, 0.4955], ["Ga", 0.1667, 0.3333, 0.4955], ["Ga", 0.3333, 0.6667, 0.4955], ["Ga", 0.3333, 0.1667, 0.4955], ["Ga", 0.5, 0.5, 0.4955], ["Ga", 0.6667, 0.8333, 0.4955], ["Ga", 0.5, 0.0, 0.4955], ["Ga", 0.6667, 0.3333, 0.4955], ["Ga", 0.8333, 0.6667, 0.4955], ["Ga", 0.8333, 0.1667, 0.4955], ["N", 0.1667, 0.6667, 0.4816], ["N", 0.3333, 1.0, 0.4816], ["N", 0.1667, 0.1667, 0.4816], ["N", 0.3333, 0.5, 0.4816], ["N", 0.5, 0.8333, 0.4816], ["N", 0.5, 0.3333, 0.4816], ["N", 0.6667, 0.6667, 0.4816], ["N", 0.8333, 1.0, 0.4816], ["N", 0.6667, 0.1667, 0.4816], ["N", 0.8333, 0.5, 0.4816], ["N", 0.0, 0.8333, 0.4816], ["N", 1.0, 0.3333, 0.4816], ["Ga", 0.1667, 0.6667, 0.4392], ["Ga", 0.3333, 1.0, 0.4392], ["Ga", 0.1667, 0.1667, 0.4392], ["Ga", 0.3333, 0.5, 0.4392], ["Ga", 0.5, 0.8333, 0.4392], ["Ga", 0.5, 0.3333, 0.4392], ["Ga", 0.6667, 0.6667, 0.4392], ["Ga", 0.8333, 1.0, 0.4392], ["Ga", 0.6667, 0.1667, 0.4392], ["Ga", 0.8333, 0.5, 0.4392], ["Ga", 0.0, 0.8333, 0.4392], ["Ga", 1.0, 0.3333, 0.4392], ["N", 0.0, 0.5, 0.4253], ["N", 0.1667, 0.8333, 0.4253], ["N", 0.0, 0.0, 0.4253], ["N", 0.1667, 0.3333, 0.4253], ["N", 0.3333, 0.6667, 0.4253], ["N", 0.3333, 0.1667, 0.4253], ["N", 0.5, 0.5, 0.4253], ["N", 0.6667, 0.8333, 0.4253], ["N", 0.5, 0.0, 0.4253], ["N", 0.6667, 0.3333, 0.4253], ["N", 0.8333, 0.6667, 0.4253], ["N", 0.8333, 0.1667, 0.4253], ["Ga", 0.0, 0.5, 0.3829], ["Ga", 0.1667, 0.8333, 0.3829], ["Ga", 0.0, 0.0, 0.3829], ["Ga", 0.1667, 0.3333, 0.3829], ["Ga", 0.3333, 0.6667, 0.3829], ["Ga", 0.3333, 0.1667, 0.3829], ["Ga", 0.5, 0.5, 0.3829], ["Ga", 0.6667, 0.8333, 0.3829], ["Ga", 0.5, 0.0, 0.3829], ["Ga", 0.6667, 0.3333, 0.3829], ["Ga", 0.8333, 0.6667, 0.3829], ["Ga", 0.8333, 0.1667, 0.3829], ["N", 0.1667, 0.6667, 0.369], ["N", 0.3333, 1.0, 0.369], ["N", 0.1667, 0.1667, 0.369], ["N", 0.3333, 0.5, 0.369], ["N", 0.5, 0.8333, 0.369], ["N", 0.5, 0.3333, 0.369], ["N", 0.6667, 0.6667, 0.369], ["N", 0.8333, 1.0, 0.369], ["N", 0.6667, 0.1667, 0.369], ["N", 0.8333, 0.5, 0.369], ["N", 0.0, 0.8333, 0.369], ["N", 1.0, 0.3333, 0.369], ["H", 0.3333, 1.0, 0.3469], ["H", 0.1667, 0.1667, 0.3469], ["H", 0.3333, 0.5, 0.3469], ["H", 0.5, 0.8333, 0.3469], ["H", 0.6667, 0.6667, 0.3469], ["H", 0.6667, 0.1667, 0.3469], ["H", 0.8333, 0.5, 0.3469], ["H", 0.0, 0.8333, 0.3469], ["H", 1.0, 0.3333, 0.3469], ["Ga", 0.9962, 0.5003, 0.9996], ["Ga", 0.1633, 0.8329, 0.001], ["Ga", 0.9955, 0.0037, 0.0003], ["Ga", 0.1623, 0.3333, 0.0001], ["Ga", 0.326, 0.6646, 0.0012], ["Ga", 0.3286, 0.1646, 0.0008], ["Ga", 0.4962, 0.5019, 0.9969], ["Ga", 0.6646, 0.8328, 0.0014], ["Ga", 0.4936, 0.9997, 0.0002], ["Ga", 0.6687, 0.3312, 0.9969], ["Ga", 0.8289, 0.6627, 0.0012], ["Ga", 0.8261, 0.1623, 0.0002], ["N", 0.1598, 0.6659, 0.0149], ["N", 0.3295, 0.0001, 0.0149], ["N", 0.1646, 0.1687, 0.0144], ["N", 0.3314, 0.4985, 0.0135], ["N", 0.4955, 0.8328, 0.013], ["N", 0.5007, 0.3347, 0.0106], ["N", 0.661, 0.6633, 0.0141], ["N", 0.8292, 0.9994, 0.0151], ["N", 0.6612, 0.1652, 0.0138], ["N", 0.8293, 0.4959, 0.0138], ["N", 0.9955, 0.8346, 0.013], ["N", 0.9943, 0.331, 0.0132], ["Ga", 0.1653, 0.6663, 0.0566], ["Ga", 0.3331, 0.0001, 0.0567], ["Ga", 0.1664, 0.1672, 0.0564], ["Ga", 0.3338, 0.4995, 0.0559], ["Ga", 0.4995, 0.8336, 0.056], ["Ga", 0.5012, 0.3345, 0.0548], ["Ga", 0.6654, 0.6656, 0.0561], ["Ga", 0.8331, 0.0003, 0.0567], ["Ga", 0.666, 0.167, 0.0559], ["Ga", 0.8327, 0.4987, 0.056], ["Ga", 0.9994, 0.8338, 0.0559], ["Ga", 0.9992, 0.333, 0.0558], ["N", 0.0, 0.5, 0.0702], ["N", 0.1667, 0.8333, 0.0702], ["N", 0.0, 0.0, 0.0702], ["N", 0.1667, 0.3333, 0.0702], ["N", 0.3333, 0.6667, 0.0702], ["N", 0.3333, 0.1667, 0.0702], ["N", 0.5, 0.5, 0.0702], ["N", 0.6667, 0.8333, 0.0702], ["N", 0.5, 0.0, 0.0702], ["N", 0.6667, 0.3333, 0.0702], ["N", 0.8333, 0.6667, 0.0702], ["N", 0.8333, 0.1667, 0.0702], ["Ga", 0.0, 0.5, 0.1126], ["Ga", 0.1667, 0.8333, 0.1126], ["Ga", 0.0, 0.0, 0.1126], ["Ga", 0.1667, 0.3333, 0.1126], ["Ga", 0.3333, 0.6667, 0.1126], ["Ga", 0.3333, 0.1667, 0.1126], ["Ga", 0.5, 0.5, 0.1126], ["Ga", 0.6667, 0.8333, 0.1126], ["Ga", 0.5, 0.0, 0.1126], ["Ga", 0.6667, 0.3333, 0.1126], ["Ga", 0.8333, 0.6667, 0.1126], ["Ga", 0.8333, 0.1667, 0.1126], ["N", 0.1667, 0.6667, 0.1264], ["N", 0.3333, 1.0, 0.1264], ["N", 0.1667, 0.1667, 0.1264], ["N", 0.3333, 0.5, 0.1264], ["N", 0.5, 0.8333, 0.1264], ["N", 0.5, 0.3333, 0.1264], ["N", 0.6667, 0.6667, 0.1264], ["N", 0.8333, 1.0, 0.1264], ["N", 0.6667, 0.1667, 0.1264], ["N", 0.8333, 0.5, 0.1264], ["N", 0.0, 0.8333, 0.1264], ["N", 1.0, 0.3333, 0.1264], ["Ga", 0.1667, 0.6667, 0.1689], ["Ga", 0.3333, 1.0, 0.1689], ["Ga", 0.1667, 0.1667, 0.1689], ["Ga", 0.3333, 0.5, 0.1689], ["Ga", 0.5, 0.8333, 0.1689], ["Ga", 0.5, 0.3333, 0.1689], ["Ga", 0.6667, 0.6667, 0.1689], ["Ga", 0.8333, 1.0, 0.1689], ["Ga", 0.6667, 0.1667, 0.1689], ["Ga", 0.8333, 0.5, 0.1689], ["Ga", 0.0, 0.8333, 0.1689], ["Ga", 1.0, 0.3333, 0.1689], ["N", 0.0, 0.5, 0.1827], ["N", 0.1667, 0.8333, 0.1827], ["N", 0.0, 0.0, 0.1827], ["N", 0.1667, 0.3333, 0.1827], ["N", 0.3333, 0.6667, 0.1827], ["N", 0.3333, 0.1667, 0.1827], ["N", 0.5, 0.5, 0.1827], ["N", 0.6667, 0.8333, 0.1827], ["N", 0.5, 0.0, 0.1827], ["N", 0.6667, 0.3333, 0.1827], ["N", 0.8333, 0.6667, 0.1827], ["N", 0.8333, 0.1667, 0.1827], ["Ga", 0.0, 0.5, 0.2251], ["Ga", 0.1667, 0.8333, 0.2251], ["Ga", 0.0, 0.0, 0.2251], ["Ga", 0.1667, 0.3333, 0.2251], ["Ga", 0.3333, 0.6667, 0.2251], ["Ga", 0.3333, 0.1667, 0.2251], ["Ga", 0.5, 0.5, 0.2251], ["Ga", 0.6667, 0.8333, 0.2251], ["Ga", 0.5, 0.0, 0.2251], ["Ga", 0.6667, 0.3333, 0.2251], ["Ga", 0.8333, 0.6667, 0.2251], ["Ga", 0.8333, 0.1667, 0.2251], ["N", 0.1667, 0.6667, 0.239], ["N", 0.3333, 1.0, 0.239], ["N", 0.1667, 0.1667, 0.239], ["N", 0.3333, 0.5, 0.239], ["N", 0.5, 0.8333, 0.239], ["N", 0.5, 0.3333, 0.239], ["N", 0.6667, 0.6667, 0.239], ["N", 0.8333, 1.0, 0.239], ["N", 0.6667, 0.1667, 0.239], ["N", 0.8333, 0.5, 0.239], ["N", 0.0, 0.8333, 0.239], ["N", 1.0, 0.3333, 0.239], ["H", 0.3333, 1.0, 0.2611], ["H", 0.1667, 0.1667, 0.2611], ["H", 0.3333, 0.5, 0.2611], ["H", 0.5, 0.8333, 0.2611], ["H", 0.6667, 0.6667, 0.2611], ["H", 0.6667, 0.1667, 0.2611], ["H", 0.8333, 0.5, 0.2611], ["H", 0.0, 0.8333, 0.2611], ["H", 1.0, 0.3333, 0.2611], ["Ti", 0.4194, 0.4862, 0.9152], ["O", 0.8594, 0.8709, 0.8167], ["O", 0.7066, 0.4256, 0.7492], ["O", 0.3778, 0.2928, 0.7449], ["O", 0.8392, 0.0329, 0.6895], ["O", 0.8435, 0.1798, 0.6465], ["Ti", 0.5063, 0.3184, 0.6635], ["Ti", 0.3495, 0.3184, 0.7846], ["Ti", 0.5271, 0.7089, 0.7166], ["O", 0.3256, 0.1581, 0.8013], ["O", 0.3143, 0.1819, 0.8635], ["O", 0.7218, 0.3231, 0.807], ["O", 0.8949, 0.5578, 0.7012], ["O", 0.2025, 0.5736, 0.745], ["O", 0.6658, 0.0573, 0.79], ["O", 0.4742, 0.0155, 0.9601], ["Ti", 0.7948, 0.2113, 0.8135], ["O", 0.2964, 0.3852, 0.8188], ["O", 0.5343, 0.9987, 0.6545], ["O", 0.2969, 0.2988, 0.9161], ["O", 0.6423, 0.3136, 0.6452], ["O", 0.9437, 0.4232, 0.7429], ["O", 0.5038, 0.4664, 0.6486], ["O", 0.185, 0.8513, 0.9616], ["O", 0.2966, 0.8669, 0.9069], ["O", 0.8946, 0.9386, 0.8737], ["O", 0.5961, 0.3196, 0.8642], ["O", 0.6179, 0.6121, 0.9066], ["Ti", 0.8229, 0.0042, 0.9356], ["O", 0.248, 0.1957, 0.6975], ["O", 0.0919, 0.9021, 0.8596], ["Ti", 0.9149, 0.7414, 0.8238], ["O", 0.9212, 0.3799, 0.8494], ["Ti", 0.7663, 0.3902, 0.7152], ["O", 0.5535, 0.8051, 0.7509], ["Ti", 0.9923, 0.8743, 0.8974], ["Ti", 0.8435, 0.4231, 0.9293], ["O", 0.1034, 0.351, 0.7029], ["Ti", 0.1975, 0.8825, 0.7696], ["O", 0.4473, 0.4553, 0.8732], ["Ti", 0.1655, 0.1652, 0.9393], ["O", 0.8021, 0.6275, 0.9619], ["O", 0.9555, 0.1494, 0.9117], ["Ta", 0.5505, 0.9748, 0.7578], ["O", 0.843, 0.627, 0.7946], ["Ta", 0.194, 0.7991, 0.8723], ["O", 0.8753, 0.6817, 0.648], ["O", 0.0148, 0.4409, 0.9084], ["O", 0.9952, 0.0537, 0.9618], ["Ta", 0.0012, 0.3294, 0.6677], ["O", 0.5306, 0.4387, 0.7924], ["O", 0.0341, 0.0136, 0.6491], ["Ti", 0.0768, 0.6046, 0.7276], ["Ta", 0.9406, 0.278, 0.8831], ["Ti", 0.2572, 0.3479, 0.7212], ["O", 0.5075, 0.5321, 0.9561], ["Ti", 0.698, 0.4504, 0.7865], ["O", 0.3283, 0.0104, 0.6928], ["Ti", 0.6988, 0.6832, 0.9429], ["O", 0.8284, 0.1276, 0.8491], ["O", 0.8508, 0.8457, 0.9238], ["O", 0.2922, 0.1409, 0.961], ["O", 0.277, 0.6344, 0.9632], ["O", 0.1131, 0.889, 0.8048], ["Ti", 0.635, 0.118, 0.9346], ["Ti", 0.1891, 0.0413, 0.6727], ["Ti", 0.4564, 0.1519, 0.8737], ["O", 0.037, 0.6708, 0.8395], ["O", 0.1485, 0.0123, 0.9168], ["Ti", 0.9139, 0.0173, 0.8405], ["O", 0.328, 0.7244, 0.645], ["O", 0.3463, 0.9768, 0.8517], ["O", 0.3648, 0.8832, 0.7724], ["O", 0.1223, 0.3344, 0.8694], ["O", 0.0095, 0.8675, 0.6918], ["Ti", 0.8357, 0.8781, 0.6761], ["O", 0.7759, 0.6312, 0.8524], ["O", 0.1288, 0.5318, 0.8006], ["O", 0.7717, 0.2541, 0.907], ["O", 0.5097, 0.1249, 0.7467], ["O", 0.1038, 0.1254, 0.8339], ["O", 0.1633, 0.708, 0.6936], ["O", 0.4821, 0.1304, 0.9119], ["O", 0.172, 0.8549, 0.6499], ["Ti", 0.162, 0.496, 0.9413], ["O", 0.1944, 0.3379, 0.7611], ["Ti", 0.2772, 0.3306, 0.8545], ["O", 0.1355, 0.3201, 0.6458], ["Ti", 0.215, 0.0415, 0.8305], ["O", 0.404, 0.5163, 0.715], ["O", 0.664, 0.988, 0.9175], ["Ti", 0.3444, 0.837, 0.6732], ["O", 0.0311, 0.7329, 0.898], ["O", 0.7258, 0.8464, 0.6459], ["O", 0.7801, 0.1186, 0.9612], ["O", 0.3017, 0.5466, 0.913], ["O", 0.3378, 0.1644, 0.6463], ["Ti", 0.3879, 0.1449, 0.7251], ["Ti", 0.0837, 0.5374, 0.8372], ["O", 0.6944, 0.7537, 0.7014], ["Ti", 0.7017, 0.0792, 0.6822], ["O", 0.7001, 0.3113, 0.9568], ["Ti", 0.6567, 0.5061, 0.877], ["O", 0.8117, 0.2716, 0.693], ["O", 0.4401, 0.7859, 0.6973], ["O", 0.0102, 0.4855, 0.6495], ["O", 0.6901, 0.8296, 0.9619], ["O", 0.2275, 0.652, 0.8625], ["O", 0.0683, 0.727, 0.7518], ["O", 0.7714, 0.4995, 0.9062], ["O", 0.1607, 0.3411, 0.9591], ["O", 0.6306, 0.0303, 0.7179], ["Ti", 0.0086, 0.7206, 0.6744], ["O", 0.9925, 0.4904, 0.9593], ["Ti", 0.0816, 0.4199, 0.7681], ["Ti", 0.304, 0.9773, 0.938], ["O", 0.2282, 0.0184, 0.746], ["O", 0.9407, 0.2629, 0.7923], ["O", 0.5711, 0.31, 0.7009]]}, "definitions": "The barrier for holes is the channel's valence edge less the insulator's, and that for electrons is the insulator's conduction edge less the channel's. By our own rule, the glass's valence edge passes over one filled level for every 20 anions, which in oxides usually puts it 0.2 to 0.7 eV under the highest, and with nitrogen can put it further. Its conduction edge passes over up to as many empty levels that are spread over fewer than ten atoms.", "run_times": ["r²SCAN and HSE06 on the channel's crystal (4 atoms): 11 s on 16 vCPUs (Intel Xeon).", "melt, quench and vibrations of the glass with PET-MAD, 6 runs (107 atoms): 2,342 to 2,543 s each on 4 vCPUs (AMD EPYC).", "r²SCAN relaxation of the glass in the DFT code, 6 runs (107 atoms): 296 to 766 s each on 16 vCPUs (AMD EPYC).", "levels of the glass in the DFT code, once with HSE06 and twice with dielectric-dependent PBE0, 6 runs (107 atoms): 340 to 568 s each on 16 vCPUs (AMD EPYC, Intel Xeon).", "melt and quench of the insulator on the channel with PET-MAD, 10 runs (287 atoms): 1,378 to 2,282 s each on 16 vCPUs (AMD EPYC).", "r²SCAN relaxation of the stack in the DFT code, 10 runs (377 atoms): 368 to 902 s each on 16 vCPUs (AMD EPYC, Intel Xeon)."]}